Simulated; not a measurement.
{"formula": "Ba7As4O", "space_group": "C2/m", "property": "Bader charges", "method": {"name": "r²SCAN+rVV10, with Bader's analysis of the density", "program": "our DFT code", "known_error": "In our tests on over 100 crystals, our DFT code's and VASP's mean charges of an element differed by 0.01 e in the median, and by about 0.3 e at most, in perchlorates, where our DFT code's match a calculation with all the electrons."}, "notes": ["Sites are numbered by element in the order of the structure's list, and are given only where an element's atoms differ by 0.05 e or more.", "A Bader charge is not an oxidation state: in a salt it's usually smaller, and in an alloy it also counts how the atoms share the space.", "Our own script averages the atoms' charges, and gives any maximum of the density on a bond between two like atoms of a non-metal or metalloid to those atoms.", "The remaining notes are on the crystal's structure and ground state.", "The gap in r²SCAN+rVV10 is typically 20 to 30% too narrow, by our tests."], "values": {"mean_charges_e": {"Ba": 1.29, "As": -1.9, "O": -1.44}, "charges_of_unlike_sites_e": {"Ba1": 1.37, "Ba2": 1.27, "Ba3": 1.24, "Ba4": 1.32, "As1": -1.93, "As2": -1.86}, "mean_basin_volumes_Å3": {"Ba": 30.9, "As": 48.6, "O": 22.6}}, "structure": {"cell": {"a": 16.966, "b": 5.483, "c": 11.745, "beta": 127.55}, "sites": [["Ba", "2a", 0, 0, 0], ["Ba", "4i", 0.1405, 0, 0.5364], ["Ba", "4i", 0.2915, 0, 0.1394], ["Ba", "4i", 0.4256, 0, 0.7462], ["As", "4i", 0.0813, 0, 0.7848], ["As", "4i", 0.2242, 0, 0.3372], ["O", "2b", 0, 0.5, 0]], "relaxed_in": "r²SCAN+rVV10", "starting_structure": "a calculated one from the Alexandria database"}, "ground_state": {"method": "r²SCAN+rVV10", "program": "our DFT code", "energy_above_hull_meV_per_atom": 72, "magnetic_order": "none"}, "run_times": {"this_property": ["Our DFT code, r²SCAN+rVV10 single point with Bader charges (12 atoms, 108 k-points): 15 s on 16 vCPUs (AMD EPYC)."]}}